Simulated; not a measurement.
{"formula": "BaCa3Si10O6N12", "space_group": "P1", "property": "spin–orbit splittings at the band edges", "method": {"name": "r²SCAN with spin–orbit coupling", "program": "dft", "known_error": "In our tests on 11 semiconductors with no atom heavier than tellurium, r²SCAN's split-off energies were typically 5% under the measured ones (in Carrier and Wei, arXiv:cond-mat/0403409), while its gaps are usually too narrow, and its spin splittings have had only one test against measurement (Sakano et al., arXiv:1205.3005)."}, "notes": ["The bands, and so the gap, were made self-consistent with spin–orbit coupling, with no atom moved.", "Coordinates of k are in the reciprocal axes of the conventional cell.", "The remaining notes are on the crystal's structure and ground state.", "The gap in r²SCAN is typically 20 to 30% too narrow, by our tests."], "structure": {"cell": {"a": 4.841, "b": 7.093, "c": 12.474, "alpha": 73.11, "beta": 84.8, "gamma": 70.55}, "sites": [["Ba", "1a", 0.0068, 0.0006, 0.0006], ["Ca", "1a", 0.242, 0.5839, 0.5282], ["Ca", "1a", 0.5961, 0.9045, 0.5269], ["Ca", "1a", 0.9112, 0.2688, 0.4844], ["Si", "1a", 0.092, 0.6381, 0.2512], ["Si", "1a", 0.0998, 0.9005, 0.7291], ["Si", "1a", 0.2813, 0.316, 0.1203], ["Si", "1a", 0.2917, 0.4474, 0.8629], ["Si", "1a", 0.4733, 0.8647, 0.2696], ["Si", "1a", 0.4804, 0.151, 0.7097], ["Si", "1a", 0.6568, 0.5675, 0.1193], ["Si", "1a", 0.6676, 0.6975, 0.8622], ["Si", "1a", 0.8533, 0.1107, 0.2515], ["Si", "1a", 0.8602, 0.3809, 0.7306], ["O", "1a", 0.091, 0.8928, 0.5996], ["O", "1a", 0.0913, 0.5083, 0.3804], ["O", "1a", 0.4345, 0.7938, 0.4035], ["O", "1a", 0.4343, 0.2217, 0.5737], ["O", "1a", 0.775, 0.1112, 0.3797], ["O", "1a", 0.7777, 0.5247, 0.6017], ["N", "1a", 0.0171, 0.532, 0.1528], ["N", "1a", 0.0267, 0.6979, 0.8271], ["N", "1a", 0.2104, 0.1022, 0.2149], ["N", "1a", 0.2241, 0.3403, 0.7592], ["N", "1a", 0.2614, 0.2997, 0.9897], ["N", "1a", 0.419, 0.6869, 0.2119], ["N", "1a", 0.4397, 0.9093, 0.7579], ["N", "1a", 0.5575, 0.7187, 0.9885], ["N", "1a", 0.6349, 0.481, 0.8286], ["N", "1a", 0.6251, 0.3173, 0.1519], ["N", "1a", 0.8176, 0.8844, 0.2308], ["N", "1a", 0.8315, 0.1348, 0.7405]], "relaxed_in": "r²SCAN", "starting_structure": "a calculated one from the Materials Project"}, "values": {"r²SCAN_gap_without_the_coupling_eV": 3.63, "r²SCAN_gap_with_the_coupling_eV": 3.63, "valence_top_at": "zone-boundary point k = (0, 0.5, 0)", "conduction_bottom_at": "Γ", "valence_spin_splitting_meV": 0, "valence_spin_splitting_coefficient_α_eV_Å": "under 0.05", "conduction_spin_splitting_meV": 0, "conduction_spin_splitting_coefficient_α_eV_Å": "under 0.05"}, "ground_state": {"method": "r²SCAN", "program": "dft", "energy_above_hull_meV_per_atom": 4, "magnetic_order": "none"}, "notes_on_the_results": {"notes": ["Without the coupling, neither edge is a threefold level that lies clear of the other bands, so no split-off energy is given.", "Spins at the valence edge: the band's two branches lie within 1 meV of each other. Near the zone-boundary point k = (0, 0.5, 0) they have no splitting that is linear in k, or one with a coefficient under 0.05 eV Å. The fit gives about 0.010, which is too small to be resolved here.", "Spins at the conduction edge: the band's two branches lie within 1 meV of each other. Near Γ they have no splitting that is linear in k, or one with a coefficient under 0.05 eV Å. The fit gives about 0.005, which is too small to be resolved here."]}, "run_times": {"this_property": ["r²SCAN+SOC single point with band energies (32 atoms, 24 k-points, with a search for the band edges over many further k-points): 2.5 min on 16 vCPUs (AMD EPYC)."]}}